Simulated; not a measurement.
{"conductor": "Al3Sc (L12)", "boundary": "Σ11 (113)[1-10] symmetric tilt boundary", "disorientation_deg": 50.5, "guest": "W in place of Al", "series": ["The resistance that guests add to the Σ11 (113)[1-10] symmetric tilt boundary of Al3Sc (L12)", "The resistance that W adds to conductors' grain boundaries"], "method": "Landauer transmission at zero bias between two semi-infinite perfect crystals, from plane-wave PAW DFT in our DFT code, in r²SCAN, PBEsol and LAK (the meta-GGA of Lebeda, Aschebrock and Kümmel), all on one structure. The junction's potential comes from a slab of 156 atoms, with about 15 Å or more of each crystal, k-points that span 38 Å or more, a Gaussian smearing of 0.1 eV and no search for lower electronic states. Each crystal's potential comes from a bulk run of its own. The plane waves fade out smoothly around 330 eV in r²SCAN, 330 eV in PBEsol and 570 eV in LAK. The conductance per area, G, is averaged over the electrons' energies at 300 K, with the atoms at rest, and is summed over 653 inequivalent k-points in r²SCAN, which the program refined. With G₁ and G₂ the perfect crystals' ballistic conductances, the specific resistance is 1/G − (1/G₁ + 1/G₂)/2, a formula that takes the arriving electrons' directions to be randomised. 1 fΩ m² is 10⁻¹⁵ Ω m². Those sizes and methods are of the cell with 1.81 guests per nm². The clean boundary has the same cutoffs, in its own repeat.", "structure_found_by": "The clean boundary is flat, ordered and at 0 K. 1,468 trials on interatomic potentials, ranked by the learned potential PET-MAD, proposed its forms, at the crystal's own composition. r²SCAN relaxed the best in a periodic bicrystal, whose boundaries are about 14 Å apart, and this is the lowest that ended soundly, or the simplest that ties with it. It was then set between two perfect crystals at r²SCAN's lattice, which were held at the offset of that bicrystal's grains, and r²SCAN relaxed the 19 Å between them again, in a slab with about 7 Å or more of each. At 0.9 guests per nm², a learned potential proposed the guest's sites, r²SCAN relaxed 6 of them, and the lowest sound one was taken. Each denser cell starts from that site in a smaller repeat, with no new search, so it needn't be the lowest form at its coverage, and whether it would form wasn't calculated. Every cell was relaxed as a bicrystal with guests at one of its two boundaries, whose grains could part and slide, and then between perfect crystals as the clean one was. The guests are an ordered array, and not a random one. The dilute guest had no moment over 0.1 μB, so no cell has spin.", "tests": "On 15 ordered grain boundaries in 11 conductors, 25 Å of each crystal in the slab changed the resistance by at most 0.5%. Relaxing a region about 10 Å thicker around each of those boundaries changed its resistance by at most 2%. As a second code, SIESTA with TBtrans repeated 200 of our smaller ordered boundaries in PBEsol, on the same structures and by the same formula. Of those, 95 had a guest, and 183 were drawn at random. It gave no result on 2 more. Our DFT code's whole resistance differed from SIESTA's by a median 1.3%, and by at most 20%. In seven null tests, in which the guest was the host's own atom in a shaken supercell, the resistance came within 1.5% of the clean boundary's, and our margin for a real change is twice that. Without the refined run, what the guests add in the main method moved by a median 0.2% of the clean boundary's resistance, and by at most 3%, in 51 cells of 19 cases. A null test at copper's coherent twin was then 3.6% off, so without that run the margin is 7% at a boundary that reflects under a tenth.", "lab_check": "We found no usable measurement of what a known amount of an impurity adds to a boundary's resistance. On elemental metals' clean boundaries this method missed its lab check, as in earlier studies, since real polycrystals resisted up to several times as much.", "the_dilute_site": {"about": "In r²SCAN, PBEsol and RPBE, on r²SCAN's structures, scaled to each method's lattice, at a fixed length and at 0 K. A negative energy favours the boundary over the guest's lowest such site in the bulk. In 20 tests, twice the area moved such an energy by about 0.04 eV on average (3 to 6% of the mean size), and by 0.2 eV at most. The lab check above isn't of these energies.", "sort": "in place of Al", "distance_from_the_boundary's_plane_A": 0.0, "segregation_energy_eV": {"r²SCAN": -0.17, "PBEsol": -0.11, "RPBE": -0.05}}, "by_coverage": [{"guests_per_nm2": 0.9, "guests'_spacing_along_their_rows_and_between_those_A": [10.0, 11.1], "doubts": ["Some of these results are doubtful; see the notes after them."], "results": {"r²SCAN": {"specific_resistance_fOhm_m2": 1.66, "conductance_per_fOhm_m2": 0.2931, "perfect_crystal's_ballistic_conductance_per_fOhm_m2": 0.572, "percent_of_channels_reflected": 48.7, "program's_estimate_of_the_k_sum's_error_in_the_conductance_percent": 0.6}, "PBEsol": {"specific_resistance_fOhm_m2": 1.66, "conductance_per_fOhm_m2": 0.2937, "perfect_crystal's_ballistic_conductance_per_fOhm_m2": 0.574, "percent_of_channels_reflected": 48.9, "program's_estimate_of_the_k_sum's_error_in_the_conductance_percent": 0.6}, "LAK": {"specific_resistance_fOhm_m2": 1.67, "conductance_per_fOhm_m2": 0.2922, "perfect_crystal's_ballistic_conductance_per_fOhm_m2": 0.57, "percent_of_channels_reflected": 48.8, "program's_estimate_of_the_k_sum's_error_in_the_conductance_percent": 0.6}}, "clean_boundary's_specific_resistance_fOhm_m2": {"r²SCAN": 1.74, "PBEsol": 1.71, "LAK": 1.78}, "added_resistance_fOhm_m2": {"r²SCAN": -0.08, "PBEsol": -0.05, "LAK": -0.11}, "added_as_percent_of_the_clean": {"r²SCAN": -4, "PBEsol": -3, "LAK": -6}, "agreement": "The change is within our margin of 3% in some of the methods.", "in_r²SCAN": {"guest's_neighbours_within_1.25_times_its_shortest_bonds_A": {"Al": [2.82, 2.82, 2.82, 2.82, 2.87, 2.87, 2.87, 2.87], "Sc": [2.89, 2.89, 3.03, 3.03]}, "widening_over_the_clean_boundary_A": 0.01, "grains'_slide_from_the_start_A": 0.0, "largest_change_in_a_distance_under_3.5_A_from_the_start_A": 0.01, "guest's_Bader_charge_e": -1.81}, "notes_on_the_results": {"doubts": ["In r²SCAN and PBEsol and LAK this cell or the clean one lacks the second, refined self-consistent run, so their difference is less sure."]}}, {"guests_per_nm2": 1.81, "guests'_spacing_along_their_rows_and_between_those_A": [5.8, 9.6], "doubts": ["Some of these results are doubtful; see the notes after them."], "results": {"r²SCAN": {"specific_resistance_fOhm_m2": 1.6, "conductance_per_fOhm_m2": 0.2985, "perfect_crystal's_ballistic_conductance_per_fOhm_m2": 0.573, "percent_of_channels_reflected": 47.9, "program's_estimate_of_the_k_sum's_error_in_the_conductance_percent": 0.6}, "PBEsol": {"specific_resistance_fOhm_m2": 1.57, "conductance_per_fOhm_m2": 0.3023, "perfect_crystal's_ballistic_conductance_per_fOhm_m2": 0.575, "percent_of_channels_reflected": 47.4, "program's_estimate_of_the_k_sum's_error_in_the_conductance_percent": 0.6}, "LAK": {"specific_resistance_fOhm_m2": 1.64, "conductance_per_fOhm_m2": 0.295, "perfect_crystal's_ballistic_conductance_per_fOhm_m2": 0.57, "percent_of_channels_reflected": 48.3, "program's_estimate_of_the_k_sum's_error_in_the_conductance_percent": 0.6}}, "clean_boundary's_specific_resistance_fOhm_m2": {"r²SCAN": 1.74, "PBEsol": 1.71, "LAK": 1.78}, "added_resistance_fOhm_m2": {"r²SCAN": -0.13, "PBEsol": -0.14, "LAK": -0.14}, "added_as_percent_of_the_clean": {"r²SCAN": -8, "PBEsol": -8, "LAK": -8}, "agreement": "All 3 methods with a value have it lower the resistance, by 8%.", "in_r²SCAN": {"guest's_neighbours_within_1.25_times_its_shortest_bonds_A": {"Al": [2.83, 2.83, 2.83, 2.83, 2.87, 2.87, 2.88, 2.88], "Sc": [2.89, 2.89, 3.02, 3.02]}, "widening_over_the_clean_boundary_A": 0.01, "grains'_slide_from_the_start_A": 0.01, "largest_change_in_a_distance_under_3.5_A_from_the_start_A": 0.09, "guest's_Bader_charge_e": -1.78}, "notes_on_the_results": {"doubts": ["In r²SCAN and PBEsol and LAK this cell or the clean one lacks the second, refined self-consistent run, so their difference is less sure."]}}], "the_boundary": {"about": "In r²SCAN, for the clean boundary in the periodic bicrystal. A bond joins unlike atoms within 3.61 Å. An atom is disturbed if its neighbours lie, as a root mean square, over a tenth of the shortest bond from their places in either grain.", "lattice_constants_A": [4.087, 4.087, 4.087], "energy_J_m2": 0.538, "excess_volume_A3_per_A2": 0.29, "repeat's_area_A2": 55.4, "the_boundary's_plane_is": "a mirror", "disturbed_atoms_per_nm2": 21.7, "net_bonds_missing_per_nm2": 7.2, "shortest_distances_A": {"bicrystal": {"Al–Al": 2.71, "Al–Sc": 2.82, "Sc–Sc": 2.94}, "bulk": {"Al–Al": 2.89, "Al–Sc": 2.89, "Sc–Sc": 4.09}}}, "structure_at_1.81_guests_per_nm2": {"guest's_place_among_the_atoms_between_counted_from_0": 31, "repeat_in_the_plane_A": [[5.7793, 0.0, 0.0], [2.8897, 9.584, 0.0]], "lower_crystal": {"fills_the_heights_below_A": 4.459, "vectors_A": [[5.7793, 0.0, 0.0], [2.8897, 9.584, 0.0], [2.8897, 2.6138, 1.2322]], "atoms_A": [["Sc", 4.336, 5.671, 5.075], ["Al", 2.891, 6.107, 7.539], ["Al", 5.781, 6.107, 7.539], ["Al", 4.336, 8.285, 6.307]]}, "atoms_between_A": [["Al", 2.89, 0.876, 5.08], ["Al", 5.782, 0.876, 5.08], ["Al", 7.226, 5.666, 5.086], ["Sc", 4.336, 5.663, 5.076], ["Al", 5.782, 3.487, 6.317], ["Al", 2.89, 3.487, 6.317], ["Al", 4.336, 8.277, 6.315], ["Sc", 7.226, 8.277, 6.312], ["Al", 5.777, 6.095, 7.547], ["Al", 2.895, 6.095, 7.547], ["Al", 4.336, 1.306, 7.551], ["Sc", 1.447, 1.311, 7.555], ["Al", 2.887, 8.706, 8.782], ["Al", 5.784, 8.706, 8.782], ["Sc", 4.336, 3.923, 8.795], ["Al", 1.447, 3.918, 8.816], ["Sc", 7.225, 6.525, 9.995], ["Al", 5.781, 1.743, 10.015], ["Al", 2.892, 1.743, 10.016], ["Al", 4.336, 6.526, 10.025], ["Sc", 4.336, 9.151, 11.216], ["Al", 7.225, 9.064, 11.335], ["Al", 5.74, 4.404, 11.369], ["Al", 2.932, 4.403, 11.369], ["Sc", 4.339, 2.164, 12.418], ["Al", 1.45, 2.129, 12.462], ["Al", 2.958, 6.902, 12.507], ["Al", 5.712, 6.903, 12.508], ["Al", 5.739, 9.515, 13.844], ["Al", 2.928, 9.515, 13.844], ["Sc", 1.444, 4.734, 13.844], ["W", 4.333, 4.824, 13.844], ["Al", 5.709, 6.902, 15.18], ["Al", 2.955, 6.903, 15.18], ["Al", 1.438, 2.13, 15.226], ["Sc", 4.328, 2.164, 15.27], ["Al", 5.735, 4.404, 16.318], ["Al", 2.927, 4.404, 16.319], ["Al", 7.221, 9.065, 16.353], ["Sc", 4.332, 9.151, 16.472], ["Al", 4.331, 6.527, 17.663], ["Al", 5.775, 1.743, 17.672], ["Al", 2.886, 1.743, 17.673], ["Sc", 7.221, 6.526, 17.693], ["Al", 1.441, 3.919, 18.872], ["Sc", 4.331, 3.924, 18.893], ["Al", 2.883, 8.707, 18.906], ["Al", 5.78, 8.707, 18.906], ["Sc", 1.441, 1.312, 20.133], ["Al", 4.331, 1.307, 20.137], ["Al", 5.772, 6.096, 20.141], ["Al", 2.89, 6.096, 20.141], ["Al", 5.777, 3.488, 21.371], ["Al", 2.885, 3.488, 21.371], ["Al", 4.331, 8.278, 21.373], ["Sc", 7.221, 8.278, 21.375], ["Al", 2.885, 0.877, 22.608], ["Al", 5.777, 0.877, 22.608], ["Al", 7.221, 5.667, 22.601], ["Sc", 4.331, 5.664, 22.612]], "upper_crystal": {"fills_the_heights_above_A": 23.229, "vectors_A": [[-5.7793, 0.0, 0.0], [-2.8897, -9.584, 0.0], [-2.8897, -2.6138, 1.2322]], "atoms_A": [["Sc", 7.221, 6.544, 17.684], ["Al", 8.665, 6.108, 20.149], ["Al", 5.776, 6.108, 20.149], ["Al", 7.221, 3.93, 18.917]]}}, "run_times": ["r²SCAN relaxation between two leads, in our DFT code (108 atoms): 16 s on one H200.", "r²SCAN relaxation of a bicrystal and its third vector, in our DFT code, 4 runs (88 to 176 atoms): 26 to 95 s each on 32 vCPUs (AMD EPYC, AMD EPYC 9755, Intel Xeon).", "r²SCAN relaxation between two leads, in our DFT code, 2 runs (108 to 216 atoms): 61 to 285 s each on 32 vCPUs (AMD EPYC, Intel Xeon).", "r²SCAN transmission in our DFT code (312 atoms): 246 s on one H100.", "PBEsol transmission in our DFT code, 2 runs (156 to 312 atoms): 63 to 230 s each on one H100.", "LAK transmission in our DFT code (312 atoms): 566 s on one H100.", "r²SCAN transmission in our DFT code, 2 runs (156 atoms): 894 to 1,831 s each on 32 vCPUs (Intel Xeon).", "LAK transmission in our DFT code, 2 runs (156 atoms): 1,757 to 2,196 s each on 32 vCPUs (AMD EPYC, AMD EPYC 9755).", "PBEsol transmission in our DFT code (156 atoms): 940 s on 32 vCPUs (AMD EPYC)."]}